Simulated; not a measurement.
{"formula": "TaVCoPt", "space_group": "Pmmm", "property": "orbital make-up of the electronic states", "method": {"name": "r²SCAN, with Löwdin's projections of the states", "program": "our DFT code", "known_error": "In our tests on 61 crystals, our DFT code and VASP agreed within 0.05 eV on a centre and 1 point on a share nine times in ten, but another choice of orbitals often changes a share by 10 to 60% of itself, and typically moves a centre by 0.1 eV, or by 0.3 for an early metal's d and 0.7 for a metal's p."}, "notes": ["Our DFT code projects the states on free atoms' orbitals, made orthogonal by Löwdin's method, and our own script averages over energy, so counts and shares are approximate.", "A shell's centre is the mean energy of the middle 80% of its filled states, over all its element's atoms, and its marks are the means around their 10% and 90% points. Its count includes its share of the bonds, so a formally empty shell has one too.", "Energies are from the Fermi level, and states are counted down to −12 eV, or −17 for Ta 5d and V 3d. A shell may have gaps between its marks, so its centre is a mean and needn't be a level. Weight in a distant band can pull a mark far out, and the centre too.", "Densities of states are of both spins, and are converged to about 5%, except beside narrow peaks and in dips. Those at the Fermi level are averaged over about 0.1 eV, so beside a steep edge they take in its tail.", "The rest of the states lies in shells that aren't named, such as most elements' outer s, or in no orbital, as between the atoms. Most metals' empty p shells aren't projected on, so their neighbours' counts and shares take in part of that weight.", "These states are calculated without spin–orbit coupling, which would split Pt 5d and Ta 5d.", "The remaining notes are on the crystal's structure and ground state.", "r²SCAN puts the magnetic metals Cr, Fe and Co too low in energy beside many of their compounds, so one that has been made can seem unstable, most of all where that element is among its competing phases.", "r²SCAN can give a metal moments that are too large, or that the real one lacks, and can choose the wrong order."], "caution": "The crystal's structure or ground state is in some doubt; see the notes after the results.", "structure": {"cell": {"a": 3.801, "b": 3.82, "c": 3.908}, "sites": [["Ta", "1a", 0, 0, 0], ["V", "1d", 0.5, 0, 0.5], ["Co", "1f", 0.5, 0.5, 0], ["Pt", "1g", 0, 0.5, 0.5]], "relaxed_in": "r²SCAN", "starting_structure": "a calculated one from the Alexandria database"}, "values": {"filled_shells": {"Ta 5d": {"electrons_per_atom": 4.1, "centre_eV": -2.93, "lower_mark_eV": -5.8, "upper_mark_eV": -0.7}, "V 3d": {"electrons_per_atom": 3.9, "centre_eV": -1.93, "lower_mark_eV": -5.0, "upper_mark_eV": -0.4}, "Co 3d": {"electrons_per_atom": 7.8, "centre_eV": -2.16, "lower_mark_eV": -4.2, "upper_mark_eV": -0.9}, "Pt 5d": {"electrons_per_atom": 8.8, "centre_eV": -4.6, "lower_mark_eV": -5.9, "upper_mark_eV": -2.1}}, "states_at_the_fermi_level_per_eV_per_atom": 0.54, "mean_states_per_eV_per_atom_in_ranges_from_the_fermi_level": {"−1.5 to 0 eV": 1.05, "−0.3 to 0 eV": 0.56, "0 to 0.3 eV": 0.79, "0 to 1.5 eV": 0.9}, "shares_at_the_fermi_level_percent": {"V 3d": 41, "Ta 5d": 24, "Co 3d": 17, "Pt 5d": 9, "the rest": 10}, "states_at_the_fermi_level_per_eV_per_atom_of_its_element": {"Ta 5d": 0.52, "V 3d": 0.88, "Co 3d": 0.37, "Pt 5d": 0.19}}, "ground_state": {"method": "r²SCAN", "program": "our DFT code", "energy_above_hull_meV_per_atom": 67, "magnetic_order": "antiferromagnetic"}, "notes_on_the_results": {"notes": ["Within 1.5 eV of the Fermi level the density of states, per eV and atom and averaged over about 0.1 eV, is highest (1.69) at −1.35 eV. It stays above half of that from −2.88 to −0.63 eV, which reaches beyond those 1.5 eV. Within 1.5 eV of the Fermi level it is lowest (0.54) at −0.05 eV.", "The remaining notes are on the crystal's structure and ground state.", "In its magnetic order, a distortion shifts atoms by up to 0.04 Å, which is averaged out in the structure that is given."]}, "run_times": {"this_property": ["Our DFT code, r²SCAN single point with density of states (16 atoms, 225 k-points, 1,377-point k-mesh for the density of states, spin-polarised): 66 s on 16 vCPUs (AMD EPYC)."]}}